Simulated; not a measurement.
{"material": "P2₁/m MoTe₂(001) on P-6m2 NbN(10-10)", "family": "joints between two conductors", "design": {"substrate": "NbN P-6m2", "film": "MoTe2 P2_1/m", "fit": 1}, "method": "One abrupt interface between two stoichiometric slabs in vacuum, at 0 K, with the film strained to the substrate. Indices are on the axes of each space group's standard setting. Each crystal was relaxed beforehand in r²SCAN+rVV10 in VASP. The learned potential PET-MAD ranked its faces and endings, and with D3 chose the arrangement, and but for magnetic metals and some other magnets set the film's thinning and inner displacements and each slab's far face, which DFT holds as they are. r²SCAN+rVV10 in our DFT code (PAW, 480 eV, dipole correction) relaxed up to 6 Å on each side of the interface, and the same atoms of each slab alone, for up to three pairs of endings. The values are those of the pair with the highest work of separation less the cost of its two cuts, which is the potential's less what the bare slabs gain in DFT.", "check_against_measurements": {"summary": "The works were compared with published values for 30 pairs. The 6 pairs of solid elements, whose values rest on estimated surface energies, were 0.27 J/m² off (root mean square), but the 24 of a metal on a carbide, nitride or boride, mostly measured as liquid drops and then raised by 28% (the median by which the solid metals' calculated surface energies exceed their liquids' measured surface tensions), were 1.3 J/m² too high on average, and their differences hardly beat predicting none (1.15 against 1.26 J/m²). The work functions of 41 faces, nearly all of elements, were 0.31 eV off, and 0.11 eV too low on average. Works between other compounds, and the distance, are unchecked. About a fifth of the library was added after this comparison: most of its magnets, ordered alloys and semimetals, every crystal of over 24 atoms, and those with Pr, Nd or a noble gas.", "properties": {"work of separation": {"bar": "missed, with an error in a change of 1.18 J/m², against a bar of 0.45 and 1.44 for predicting no change", "least_change_taken_as_resolved": "1.45 J/m²"}, "contact potential": {"bar": "missed, with an error in a change of 0.41 eV, against a bar of 0.30 and 0.82 for predicting no change", "least_change_taken_as_resolved": "0.45 eV"}}}, "warnings": ["Nothing tests how far the two crystals would react in time, or whether this interface could be grown. Other faces, endings or oxygen contents can give very different values."], "caution": "Some of these results are doubtful; see the notes after them.", "substrate": {"formula": "NbN", "space_group": "P-6m2", "lattice_lengths_A": [2.948, 2.948, 2.873], "face": "(10-10)", "cells_in_the_ending": 1, "outer_planes_before_relaxing": "N, Nb at 0.9 Å, N at 2.6 Å", "on_the_relaxed_bare_face": "each element's outermost atom lies at a depth of 0.0 Å for N and 0.6 Å for Nb", "bare_work_function_eV": 5.58}, "film": {"formula": "MoTe2", "space_group": "P2_1/m", "lattice_lengths_A": [6.331, 3.497, 14.167], "face": "(001)", "cells_in_the_ending": 1, "outer_planes_before_relaxing": "Te, Te at 0.6 Å, Mo₂ at 2.1 Å", "on_the_relaxed_bare_face": "each element's outermost atom lies at a depth of 0.0 Å for Te and 2.0 Å for Mo", "note": "The lattice lengths are the unstrained crystal's, and the bare levels the strained film's.", "bare_work_function_eV": 4.63}, "fit": "5 cells of MoTe₂(001) on 13 of NbN(10-10), with [100] along [1-21-6], in 110.1 Å² and 190 atoms; the film is strained by +3.3% and −3.7% in the plane and +0.9% along its normal", "values": {"work_of_separation_J_per_m2": 0.46, "shortest_distance_across_A": 3.29, "contact_potential_eV": -0.95}, "standard_errors": {}, "definitions": {"work_of_separation_J_per_m2": "The energy to part the interface into two relaxed slabs, with the film still strained.", "shortest_distance_across_A": "The shortest distance between an atom of the substrate and one of the film.", "contact_potential_eV": "The film's work function less the substrate's, on the bare faces that join."}, "search": ["the learned potential PET-MAD, with D3's dispersion, relaxed 32 placings of 2 pairs of endings, and has a work of separation of 0.55 J/m² for this one", "NbN ends, before relaxing and in one cell of its face, in N, Nb at 0.9 Å, N at 2.6 Å", "MoTe₂ ends, before relaxing and in one cell of its face, in Te, Te at 0.6 Å, Mo₂ at 2.1 Å"], "other_endings": ["in the same DFT with MoTe₂ ending in another arrangement of the same planes, which ranks 0.00 J/m² behind: contact potential −0.94 eV and work of separation 0.46 J/m², with a bare work function of 4.64 eV for MoTe₂ and Te–N nearest across (its joined cell's furthest atom, of Te, moved 0.24 Å)", "another pair of endings ties with the first, in this ranking or in the potential's alone, so its values could have come first"], "bonding": "shortest distance across 3.29 Å (Te–N, the film's atom first); contacts within 1.17 times their covalent radii and 0.7 Å of both atoms' shortest: none", "structure": {"cell_A": [[-5.746, 2.948, 0.0], [-8.618, -14.74, 0.0], [0.0, 0.0, 38.4]], "symbols": "Nb N Nb N Nb N Nb N Nb N Nb N Nb N Nb N Nb N Nb N Nb N Nb N Nb N Nb N Nb N Nb N Nb N Nb N Nb N Nb N Nb N Nb N Nb N Nb N Nb N Nb N Nb N Nb N Nb N Nb N Nb N Nb N Nb N Nb N Nb N Nb N Nb N Nb N Nb N Nb N Nb N Nb N Nb N Nb N Nb N Nb N Nb N Nb N Nb N Nb N Nb N Nb N Nb N Nb N Nb N Nb N Nb N Nb N Nb N Nb N Nb N Nb N Nb N Nb N Nb N Te Te Mo Mo Te Te Te Te Mo Mo Te Te Te Te Mo Mo Te Te Te Te Mo Mo Te Te Te Te Mo Mo Te Te Te Te Mo Mo Te Te Te Te Mo Mo Te Te Te Te Mo Mo Te Te Te Te Mo Mo Te Te Te Te Mo Mo Te Te", "substrate_atoms": 130, "positions_from_the_learned_potential_A": [[-11.49, -8.85, 6.86], [-10.06, -10.32, 7.7], [-11.49, -10.32, 9.39], [-10.06, -11.79, 10.25], [-11.49, -8.84, 11.95], [-10.05, -10.32, 12.8], [-11.49, -10.32, 14.52], [-10.06, -11.79, 15.37], [-11.48, -11.79, 17.12], [-10.06, -10.32, 17.74], [-5.75, -8.85, 6.86], [-10.06, -7.37, 7.7], [-11.49, -7.37, 9.39], [-10.06, -8.85, 10.25], [-5.75, -8.84, 11.95], [-10.05, -7.37, 12.8], [-11.49, -7.37, 14.51], [-10.06, -8.85, 15.36], [-11.5, -8.84, 17.12], [-10.05, -7.37, 17.72], [-8.62, -8.85, 6.86], [-7.18, -10.32, 7.7], [-8.62, -10.32, 9.39], [-7.18, -11.79, 10.25], [-8.62, -8.84, 11.95], [-7.18, -10.32, 12.8], [-8.62, -10.32, 14.52], [-7.18, -11.79, 15.36], [-8.62, -11.79, 17.15], [-7.18, -10.31, 17.75], [-8.62, -5.9, 6.86], [-7.18, -7.37, 7.7], [-8.62, -7.37, 9.39], [-7.18, -8.85, 10.25], [-8.62, -5.9, 11.95], [-7.18, -7.37, 12.8], [-8.62, -7.37, 14.51], [-7.18, -8.84, 15.37], [-8.62, -8.84, 17.12], [-7.18, -7.38, 17.75], [-8.62, -2.95, 6.86], [-7.18, -4.43, 7.7], [-8.62, -4.42, 9.39], [-7.18, -5.9, 10.25], [-8.62, -2.95, 11.95], [-7.18, -4.42, 12.8], [-8.62, -4.42, 14.51], [-7.18, -5.9, 15.36], [-8.62, -5.89, 17.12], [-7.18, -4.42, 17.73], [-2.87, -2.95, 6.86], [-7.18, -1.48, 7.7], [-2.87, -4.42, 9.39], [-7.18, -2.95, 10.25], [-2.87, -2.95, 11.95], [-7.18, -1.47, 12.8], [-2.87, -4.42, 14.51], [-7.18, -2.95, 15.36], [-8.63, -2.95, 17.11], [-7.19, -1.47, 17.72], [-5.75, -5.9, 6.86], [-4.31, -7.37, 7.7], [-5.75, -7.37, 9.39], [-10.06, -5.9, 10.25], [-5.75, -5.9, 11.95], [-4.31, -7.37, 12.8], [-5.74, -7.37, 14.52], [-10.06, -5.89, 15.36], [-5.75, -8.84, 17.12], [-4.31, -7.36, 17.74], [-5.75, -2.95, 6.86], [-4.31, -4.43, 7.7], [-5.75, -4.42, 9.39], [-4.31, -5.9, 10.25], [-5.75, -2.95, 11.95], [-4.31, -4.42, 12.8], [-5.74, -4.42, 14.52], [-4.31, -5.89, 15.37], [-5.75, -5.89, 17.14], [-4.31, -4.42, 17.75], [-5.75, -0.0, 6.86], [-4.31, -1.48, 7.7], [-5.75, -1.48, 9.39], [-4.31, -2.95, 10.25], [-5.75, -0.0, 11.95], [-4.31, -1.47, 12.8], [-5.74, -1.47, 14.51], [-4.31, -2.95, 15.37], [-5.74, -2.94, 17.11], [-4.31, -1.48, 17.74], [-5.75, 2.95, 6.86], [-4.31, 1.47, 7.7], [-5.75, 1.47, 9.39], [-4.31, -0.0, 10.25], [-5.75, 2.95, 11.95], [-4.31, 1.47, 12.8], [-5.74, 1.47, 14.51], [-4.31, -0.0, 15.36], [-5.75, 0.0, 17.12], [-4.31, 1.48, 17.72], [-2.87, -0.0, 6.86], [-1.44, -1.48, 7.7], [-2.87, -1.48, 9.39], [-7.18, -0.0, 10.25], [-2.87, -0.0, 11.95], [-1.44, -1.47, 12.8], [-2.87, -1.47, 14.52], [-7.18, 0.0, 15.36], [-2.88, -2.94, 17.14], [-1.44, -1.47, 17.75], [-11.49, -11.79, 6.86], [-10.06, -13.27, 7.7], [-2.87, 1.47, 9.39], [-1.44, -0.0, 10.25], [-11.49, -11.79, 11.95], [-10.05, -13.27, 12.8], [-11.49, -13.27, 14.51], [-1.44, 0.0, 15.37], [-2.88, 0.0, 17.13], [-10.06, -13.27, 17.75], [-8.62, -11.79, 6.86], [-12.93, -10.32, 7.7], [-8.62, -13.27, 9.39], [-12.93, -11.79, 10.25], [-8.62, -11.79, 11.95], [-12.93, -10.32, 12.8], [-8.62, -13.26, 14.51], [-12.93, -11.79, 15.36], [-8.62, -14.74, 17.11], [-12.94, -10.32, 17.73], [-1.95, -1.87, 31.54], [-3.95, 1.08, 30.96], [-1.7, -0.03, 29.59], [-6.22, 0.39, 29.39], [-3.97, -0.72, 28.04], [-5.96, 2.23, 27.44], [-3.74, 1.16, 24.57], [-1.75, -1.77, 23.99], [-3.98, -0.67, 22.61], [-5.23, 1.88, 22.44], [-1.74, 0.04, 21.04], [-5.5, 0.04, 20.52], [-3.68, -4.82, 31.54], [-5.68, -1.87, 30.96], [-3.43, -2.98, 29.59], [-7.94, -2.55, 29.39], [-5.69, -3.67, 28.04], [-7.69, -0.72, 27.44], [-5.43, -1.79, 24.57], [-3.48, -4.72, 23.98], [-5.71, -3.62, 22.6], [-6.96, -1.08, 22.47], [-3.44, -2.92, 21.03], [-7.21, -2.9, 20.5], [-5.4, -7.76, 31.54], [-7.4, -4.82, 30.96], [-5.15, -5.93, 29.59], [-9.67, -5.5, 29.39], [-7.42, -6.62, 28.04], [-9.41, -3.67, 27.44], [-7.18, -4.73, 24.56], [-5.19, -7.66, 23.99], [-7.43, -6.56, 22.61], [-8.69, -4.03, 22.44], [-5.2, -5.86, 21.01], [-8.91, -5.87, 20.5], [-7.12, -10.71, 31.54], [-9.12, -7.77, 30.96], [-6.88, -8.88, 29.59], [-11.39, -8.45, 29.39], [-9.14, -9.57, 28.04], [-11.13, -6.62, 27.44], [-8.89, -7.69, 24.56], [-6.93, -10.61, 23.98], [-9.16, -9.52, 22.6], [-10.41, -6.96, 22.45], [-6.9, -8.8, 21.05], [-10.7, -8.79, 20.52], [-8.85, -13.66, 31.54], [-10.85, -10.71, 30.96], [-8.6, -11.83, 29.59], [-13.11, -11.4, 29.39], [-10.86, -12.51, 28.04], [-12.86, -9.57, 27.44], [-10.61, -10.63, 24.57], [-8.65, -13.57, 24.0], [-10.88, -12.46, 22.62], [-12.14, -9.94, 22.46], [-8.63, -11.77, 21.02], [-12.34, -11.76, 20.5]], "relaxed_positions_A": [[-11.49, -8.85, 6.86], [-10.06, -10.32, 7.7], [-11.49, -10.32, 9.39], [-10.06, -11.79, 10.25], [-11.49, -8.84, 11.95], [-10.05, -10.32, 12.8], [-11.49, -10.32, 14.52], [-10.06, -11.79, 15.36], [-11.49, -11.79, 17.11], [-10.06, -10.32, 17.72], [-5.75, -8.85, 6.86], [-10.06, -7.37, 7.7], [-11.49, -7.37, 9.39], [-10.06, -8.85, 10.25], [-5.75, -8.84, 11.95], [-10.05, -7.37, 12.8], [-11.49, -7.37, 14.52], [-10.05, -8.84, 15.36], [-11.5, -8.85, 17.12], [-10.05, -7.37, 17.72], [-8.62, -8.85, 6.86], [-7.18, -10.32, 7.7], [-8.62, -10.32, 9.39], [-7.18, -11.79, 10.25], [-8.62, -8.84, 11.95], [-7.18, -10.32, 12.8], [-8.62, -10.32, 14.52], [-7.18, -11.79, 15.36], [-8.62, -11.79, 17.13], [-7.18, -10.31, 17.73], [-8.62, -5.9, 6.86], [-7.18, -7.37, 7.7], [-8.62, -7.37, 9.39], [-7.18, -8.85, 10.25], [-8.62, -5.9, 11.95], [-7.18, -7.37, 12.8], [-8.62, -7.37, 14.52], [-7.18, -8.84, 15.36], [-8.62, -8.84, 17.11], [-7.18, -7.37, 17.72], [-8.62, -2.95, 6.86], [-7.18, -4.43, 7.7], [-8.62, -4.42, 9.39], [-7.18, -5.9, 10.25], [-8.62, -2.95, 11.95], [-7.18, -4.42, 12.8], [-8.62, -4.42, 14.52], [-7.18, -5.9, 15.36], [-8.62, -5.9, 17.12], [-7.18, -4.42, 17.72], [-2.87, -2.95, 6.86], [-7.18, -1.48, 7.7], [-2.87, -4.42, 9.39], [-7.18, -2.95, 10.25], [-2.87, -2.95, 11.95], [-7.18, -1.47, 12.8], [-2.87, -4.42, 14.52], [-7.18, -2.95, 15.36], [-8.62, -2.95, 17.11], [-7.18, -1.47, 17.72], [-5.75, -5.9, 6.86], [-4.31, -7.37, 7.7], [-5.75, -7.37, 9.39], [-10.06, -5.9, 10.25], [-5.75, -5.9, 11.95], [-4.31, -7.37, 12.8], [-5.75, -7.37, 14.52], [-10.05, -5.9, 15.36], [-5.75, -8.84, 17.12], [-4.31, -7.36, 17.72], [-5.75, -2.95, 6.86], [-4.31, -4.43, 7.7], [-5.75, -4.42, 9.39], [-4.31, -5.9, 10.25], [-5.75, -2.95, 11.95], [-4.31, -4.42, 12.8], [-5.75, -4.42, 14.52], [-4.31, -5.9, 15.36], [-5.75, -5.9, 17.13], [-4.31, -4.42, 17.72], [-5.75, -0.0, 6.86], [-4.31, -1.48, 7.7], [-5.75, -1.48, 9.39], [-4.31, -2.95, 10.25], [-5.75, 0.0, 11.95], [-4.31, -1.47, 12.8], [-5.75, -1.47, 14.52], [-4.31, -2.95, 15.36], [-5.74, -2.95, 17.11], [-4.31, -1.48, 17.72], [-5.75, 2.95, 6.86], [-4.31, 1.47, 7.7], [-5.75, 1.47, 9.39], [-4.31, -0.0, 10.25], [-5.75, 2.95, 11.95], [-4.31, 1.47, 12.8], [-5.75, 1.47, 14.52], [-4.31, 0.0, 15.36], [-5.75, -0.0, 17.12], [-4.31, 1.47, 17.72], [-2.87, -0.0, 6.86], [-1.44, -1.48, 7.7], [-2.87, -1.48, 9.39], [-7.18, -0.0, 10.25], [-2.87, 0.0, 11.95], [-1.44, -1.47, 12.8], [-2.87, -1.47, 14.52], [-7.18, 0.0, 15.36], [-2.87, -2.95, 17.12], [-1.44, -1.47, 17.73], [-11.49, -11.79, 6.86], [-10.06, -13.27, 7.7], [-2.87, 1.47, 9.39], [-1.44, -0.0, 10.25], [-11.49, -11.79, 11.95], [-10.05, -13.27, 12.8], [-11.49, -13.27, 14.52], [-1.44, 0.0, 15.36], [-2.87, -0.0, 17.12], [-10.05, -13.27, 17.72], [-8.62, -11.79, 6.86], [-12.93, -10.32, 7.7], [-8.62, -13.27, 9.39], [-12.93, -11.79, 10.25], [-8.62, -11.79, 11.95], [-12.93, -10.32, 12.8], [-8.62, -13.26, 14.52], [-12.93, -11.79, 15.36], [-8.62, -14.74, 17.11], [-12.93, -10.31, 17.72], [-2.03, -1.85, 31.86], [-4.04, 1.1, 31.28], [-1.79, -0.01, 29.9], [-6.3, 0.42, 29.71], [-4.05, -0.7, 28.36], [-6.04, 2.25, 27.76], [-3.71, 1.12, 24.75], [-1.76, -1.82, 24.17], [-3.99, -0.7, 22.79], [-5.22, 1.84, 22.61], [-1.72, 0.03, 21.21], [-5.53, 0.02, 20.66], [-3.76, -4.79, 31.86], [-5.76, -1.85, 31.28], [-3.51, -2.96, 29.9], [-8.02, -2.53, 29.71], [-5.77, -3.65, 28.36], [-7.77, -0.7, 27.76], [-5.42, -1.84, 24.76], [-3.49, -4.78, 24.18], [-5.72, -3.65, 22.79], [-6.95, -1.11, 22.63], [-3.42, -2.93, 21.21], [-7.24, -2.92, 20.67], [-5.48, -7.74, 31.86], [-7.48, -4.8, 31.28], [-5.23, -5.91, 29.9], [-9.75, -5.48, 29.71], [-7.5, -6.59, 28.36], [-9.49, -3.65, 27.76], [-7.15, -4.78, 24.76], [-5.21, -7.72, 24.17], [-7.44, -6.59, 22.8], [-8.67, -4.06, 22.62], [-5.16, -5.88, 21.2], [-8.94, -5.88, 20.66], [-7.21, -10.69, 31.86], [-9.21, -7.74, 31.28], [-6.96, -8.86, 29.9], [-11.47, -8.43, 29.71], [-9.22, -9.54, 28.36], [-11.21, -6.6, 27.76], [-8.88, -7.73, 24.75], [-6.94, -10.66, 24.17], [-9.17, -9.54, 22.78], [-10.4, -7.0, 22.61], [-6.88, -8.81, 21.21], [-10.72, -8.81, 20.66], [-8.93, -13.64, 31.86], [-10.93, -10.69, 31.28], [-8.68, -11.8, 29.9], [-13.2, -11.38, 29.71], [-10.95, -12.49, 28.36], [-12.94, -9.54, 27.76], [-10.58, -10.67, 24.76], [-8.65, -13.63, 24.18], [-10.89, -12.49, 22.81], [-12.12, -9.96, 22.64], [-8.6, -11.78, 21.21], [-12.37, -11.77, 20.67]], "largest_force_eV_per_A": 0.017}, "notes_on_the_results": {"warnings": ["MoTe₂ has few states at its Fermi level, which its faces, strain or doping can therefore move, and it's calculated without spin–orbit coupling."]}, "run_times": ["structure search with the learned potential PET-MAD and D3 (190 atoms): 270 s on 16 vCPUs (AMD EPYC).", "r²SCAN+rVV10 relaxation of a slab in our DFT code, 5 runs (60 to 190 atoms): 110 to 1,915 s each on 16 vCPUs (AMD EPYC, Intel Xeon).", "r²SCAN+rVV10 single point of a slab in our DFT code, 2 runs (190 atoms): 759 to 818 s each on 60 vCPUs (Intel Xeon).", "r²SCAN+rVV10 single point of a slab in our DFT code, 3 runs (60 to 130 atoms): 94 to 214 s each on 16 vCPUs (AMD EPYC, Intel Xeon)."]}